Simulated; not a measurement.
{"formula": "CdPSe2S", "space_group": "C2/m", "property": "refractive index and optical absorption", "method": {"name": "r²SCAN+rVV10 by independent particles, moved to HSE06's gap, without excitons, local fields, phonons or spin–orbit coupling", "program": "dft", "known_error": "In our tests on 54 crystals with direct gaps over 1.2 eV, it missed the refractive index measured below the gap by 3% on average, while Abbe numbers were about a quarter too high, and absorption near the edge was often only half the measured."}, "notes": ["Local fields would lower the index and the absorption most for light polarised perpendicular to its layers. In our tests on four layered semiconductors, that index less the one within the layers was 0.2 to 0.6 too high, so a large birefringence may be half the real one, and a small one many times too small or of the wrong sign.", "The onsets share the error of HSE06's gap. In our tests on 150 semiconductors to which it gave 1 to 4 eV, HSE06 missed the measured gap by 0.3 eV on average, and was up to about 1 eV too narrow in ionic ones.", "The remaining notes are on the crystal's structure and ground state.", "The gap in r²SCAN+rVV10 is typically 20 to 30% too narrow, by our tests."], "caution": "Some of these results are doubtful; see the notes after them.", "structure": {"cell": {"a": 6.35, "b": 11.241, "c": 6.998, "beta": 105.96}, "sites": [["Cd", "4g", 0, 0.1674, 0], ["P", "4i", 0.4573, 0, 0.8326], ["Se", "8j", 0.2398, 0.3398, 0.2669], ["S", "4i", 0.2573, 0, 0.2435]], "relaxed_in": "r²SCAN+rVV10", "starting_structure": "a calculated one, made by putting other elements into a structure from the Materials Project or the Crystallography Open Database and relaxing it with the learned potential PET-OMat"}, "values": {"refractive_index_at_long_wavelengths": 2.59, "electronic_permittivity": 6.72, "refractive_index_at_589_nm": 2.78, "refractive_index_at_589_nm_by_polarisation": {"perpendicular to the ab plane": 2.53, "along a": 2.87, "along b": 2.92}, "birefringence_at_long_wavelengths": 0.31, "birefringence_at_589_nm": 0.393, "abbe_number": null, "onset_of_direct_absorption_at_1_per_μm_eV": 3.11, "onset_above_band_gap_eV": 0.82, "onset_of_direct_absorption_at_10_per_μm_eV": 3.5, "direct_absorption_at_589_nm_per_μm": 0, "efficiency_of_an_ideal_solar_cell_0.5_μm_thick_by_direct_absorption_percent": 3.0}, "ground_state": {"method": "r²SCAN+rVV10", "program": "dft", "energy_above_hull_meV_per_atom": 1, "magnetic_order": "none"}, "notes_on_the_results": {"notes": ["Every transition is moved up by 0.53 eV, which makes the least direct gap 2.79 eV, as in HSE06. The band gap in HSE06 is 2.29 eV, and without phonons nothing is absorbed between the two.", "The transition across r²SCAN+rVV10's least direct gap, at Γ, is forbidden or nearly so: its Kane energy 2|p|²/m is under 0.01 eV. The first transition at that point whose mean Kane energy is 1 eV or more lies 0.44 eV higher.", "Direct absorption that is under 1 per μm, but can still matter in a thick piece, begins at the least direct gap of 2.79 eV.", "The polarisations' onsets lie close together: their spread, from where one reaches 1 per μm to where all do, is 0.08 eV.", "Up to 10 eV, the mean ε₂, smoothed by 0.1 eV, has peaks of 12 at 4.6 eV and 8.8 at 7.4 eV.", "The mean index rises by 0.1646 from 656 to 486 nm, for an Abbe number of 10.8, which doesn't count, since with phonons the crystal would absorb some of that light across its indirect gap.", "Sunlight (AM1.5G) offers 9.1 mA/cm² above the band gap of 2.29 eV, of which a film 500 nm thick on a mirror, with no reflection at its front, absorbs 1.7 by direct transitions. With only the radiative loss of a perfect absorber with that gap, a film's efficiency would be 3.0%. With so indirect a gap a real film also absorbs with a phonon's help, as silicon does, and could be far more efficient."]}, "run_times": {"this_property": ["HSE06 single point with band energies (10 atoms, 36 k-points, bands at 6 k-points): 15 s on 16 vCPUs (AMD EPYC).", "r²SCAN+rVV10 single point with independent-particle optics (10 atoms, 80 k-points, 108 bands, k·p interpolation between the k-points): 64 s on 4 vCPUs (Intel Xeon).", "r²SCAN+rVV10 single point with independent-particle optics (10 atoms, 80 k-points, 1 k-point for the optics, 18 empty bands): 32 s on 4 vCPUs (Intel Xeon).", "Together these used 10 vCPU-minutes."]}}